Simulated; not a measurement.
{"property": "migration barrier of a dopant or an impurity", "host": "AlN", "host_structure": "wurtzite", "guest": "Ta", "defect": "interstitial Ta", "charge": 2, "unpaired_electrons": 1, "choice_of_charge": "A rough first look in r²SCAN tried the charges +5, +4, +3 and +2. This one was taken as the lowest of those over part of the gap. It needn't be the stable one at a given Fermi level.", "definition": "The highest point of the lowest path that was found on which the guest can travel without end in at least one direction, counted from the defect's lowest form (a form is a relaxed local minimum), at a fixed charge and spin. As for diffusion in equilibrium, the path needn't pass through that form, though a guest that starts there has to get out of it first. The guest may take a host atom's site while that atom stays beside it (within 3.3 Å for the lowest form, unless the path has a lower one, and about 4.7 Å on the way, or 0.3 Å more in the larger cell). It leaves out the energy to form the defect, and any trapping at others.", "method": "Plane-wave PAW DFT in our DFT code, on the host's r²SCAN lattice, with the supercell fixed and all atoms free. Forms were relaxed from many starts and joined by climbing-image elastic bands, in r²SCAN at 420 eV, in 96 sites with one mean-value k-point. The search then went on from its low forms and hops in 300 sites with the Γ point. In all it took 254 relaxations and 243 bands in r²SCAN. r²SCAN's barrier is from single points on the deciding structures, at 520 eV with one mean-value k-point. HSE06's adds to each of those the change from r²SCAN to HSE06 in the 96-site cell, where both relaxed the forms and the bands. HSE06 had no search of its own. The number of unpaired electrons was held, and a path on which it changes could be lower. A charged cell has a uniform background, and no correction, which would nearly cancel in a barrier. There is no zero-point, thermal, spin–orbit or added dispersion term.", "known_errors": "Against measured barriers of interstitials, r²SCAN missed 13 in covalent semiconductors, mostly silicon, by 0.11 eV on average (at worst 0.75 too low); 5 of H, Li and He in TiO₂, SnO₂ and In₂O₃ by 0.42 eV on average (at worst 1.15 too low); and 10 loosely measured ones, most in nitrides, by 0.43 eV on average (at worst 1.15 too low). HSE06 did about as well. None was of a halogen or in HfO₂, ZrO₂ or Al₂O₃, and a measured barrier can include trapping or be along a harder direction. The search can miss a lower form or path. A second one, with other random starts and twice the effort, moved 3 of 97 barriers by over 0.1 eV. VASP, on the same structures, came within 0.02 eV of 18 r²SCAN barriers of closed-shell defects in hosts with a gap, on average, and 0.11 at worst.", "migration_barrier_eV": {"r2SCAN": 1.54, "HSE06": 1.62}, "r2SCAN_barrier_is_for_travel": "within the (0 0 1) plane", "directions": {"about": "These are r²SCAN's as relaxed, and those by extent count from form A. Directions and planes are in the conventional cell, and stand for their equivalents, which together may span more dimensions than one path does. All but the lowest had a lighter search, and so are upper bounds.", "r2SCAN_barriers_by_extent_of_travel_eV": {"within the (0 0 1) plane": 1.54, "in all three dimensions": 2.02}, "if_it_never_rests_on_a_host_site": {"r2SCAN_barrier_eV": 1.84, "from_a_form_whose_r2SCAN_energy_is_eV": 0.18, "which_is": "Ta between the sites. Nearest to the guest are 1 N at 2.01 Å, 5 N at 2.23 to 2.46 Å and 3 Al at 2.40 to 2.41 Å."}}, "path": {"about": "Structures and energies here are r²SCAN's as relaxed, before the final single points, and energies count from form A. A letter stands for all of a form's copies by symmetry, and a hop may be taken either way. Up to five of the lowest forms are listed, with those on the path. Other atoms than those named may lie well off their sites.", "forms": {"A": {"r2SCAN_energy_eV": 0.0, "is": "Ta 0.5 Å from a site of Al, with a displaced Al atom 2.4 Å from it. Nearest to the guest are 3 N at 2.02 to 2.06 Å, 1 N at 2.39 Å and 1 Al at 2.44 Å."}, "B": {"r2SCAN_energy_eV": 0.18, "is": "Ta between the sites. Nearest to the guest are 1 N at 2.01 Å, 5 N at 2.23 to 2.46 Å and 3 Al at 2.40 to 2.41 Å."}, "C": {"r2SCAN_energy_eV": 0.39, "is": "Ta between the sites. Nearest to the guest are 6 N at 2.08 to 2.40 Å and 4 Al at 2.42 to 2.58 Å."}, "D": {"r2SCAN_energy_eV": 1.21, "is": "Ta on a site of Al, with a displaced Al atom 2.5 Å from it. Nearest to the guest are 4 N at 1.99 to 2.14 Å and 1 Al at 2.47 Å."}, "E": {"r2SCAN_energy_eV": 1.23, "is": "Ta 0.5 Å from a site of Al, with a displaced Al atom 2.9 Å from it. Nearest to the guest are 3 N at 2.03 to 2.04 Å and 1 N at 2.26 Å."}, "F": {"r2SCAN_energy_eV": 1.39, "is": "Ta 0.5 Å from a site of Al, with a displaced Al atom 2.5 Å from it. Nearest to the guest are 2 N at 1.93 to 2.00 Å and 1 N at 2.26 Å."}}, "hops": [{"hop": 1, "between": ["B", "F"], "largest_moves": "Al by 1.6 Å and Ta by 1.4 Å", "r2SCAN_energies_along_it_eV": [0.18, 0.67, 1.37, 1.43, 1.54, 1.39], "is_the_highest": true, "its_moments_or_occupations_change_on_the_way": true}, {"hop": 2, "between": ["B", "C"], "largest_moves": "Al by 0.7 Å", "r2SCAN_energies_along_it_eV": [0.18, 0.26, 0.37, 0.4, 0.39]}], "a_sequence_of_hops_that_repeats": [1, 1, 2, 2], "at_the_highest_saddle": "Nearest to the guest are 2 N at 1.95 to 1.96 Å, 1 N at 2.22 Å and 1 Al at 2.41 Å.", "r2SCAN_top_of_the_lowest_path_found_that_passes_through_A_as_relaxed_eV": 1.91}, "other_spins_with_energies_over_this_lowest_form": [{"unpaired_electrons": 3, "lowest_form_eV": {"r2SCAN": 0.37, "HSE06": 0.37}, "top_of_its_path_eV": {"r2SCAN": 1.83, "HSE06": 1.92}}], "r2SCAN_as_relaxed_by_sites_in_the_supercell_eV": {"96": 1.48, "300": 1.54, "96, for the larger cell's form and saddle": 1.48}, "structures": {"about": "The cells are the host's r²SCAN ones. The atoms are those within 4.5 Å of the guest, in Å from it, as r²SCAN relaxed them. The saddle needn't lie beside the lowest form.", "space_group": "P6_3mc (186)", "conventional_cell_ang": [[3.107, 0.0, 0.0], [-1.553, 2.69, 0.0], [0.0, 0.0, 4.978]], "supercell_ang": [[0.0, 0.0, 14.935], [15.533, 0.0, 0.0], [-7.767, 13.452, 0.0]], "lowest_form": ["Ta 0.00 0.00 0.00", "N -1.75 -1.01 -0.06", "N 1.71 -1.12 -0.26", "N -0.12 2.04 -0.26", "N -0.05 -0.02 -2.39", "Al 1.40 0.81 1.83", "N -0.03 -0.01 2.63", "Al -1.70 -0.98 -2.00", "Al -0.09 1.90 -2.11", "Al 1.59 -1.03 -2.11", "Al 3.12 -0.08 0.35", "Al 1.49 2.74 0.34", "Al 1.52 -2.79 0.52", "Al -1.66 2.72 0.52", "Al -1.63 -2.77 0.56", "Al -3.22 -0.03 0.56", "N 3.07 1.78 -0.11", "Al -1.64 -0.94 3.06", "N -0.06 -3.62 -0.06", "N -3.17 1.76 -0.06", "Al 1.46 -1.13 3.23", "Al -0.25 1.83 3.23", "N 2.95 -0.01 2.45", "N 1.47 2.56 2.45", "N 1.49 -2.78 2.44", "N -1.66 2.68 2.44", "N -1.61 -2.73 2.45", "N -3.17 -0.03 2.45", "N 3.10 -0.02 -2.58", "N 1.52 2.70 -2.58", "Al 3.07 1.78 -2.03", "N -1.62 -2.75 -2.55", "N -3.19 -0.03 -2.55", "N 1.49 -2.80 -2.61", "N -1.68 2.70 -2.61", "Al -0.06 -3.64 -1.96", "Al -3.19 1.77 -1.96", "Al -0.07 -0.04 -4.41"], "highest_saddle": ["Ta 0.00 0.00 0.00", "N 0.47 0.10 1.89", "N -1.24 1.13 -1.01", "N 0.50 -1.87 -1.08", "Al 1.80 -0.56 -1.50", "Al -2.72 0.10 -0.30", "Al -1.18 1.04 2.29", "Al -1.13 -2.60 -0.34", "N 2.34 1.16 -1.17", "Al 0.46 -1.76 2.30", "Al -1.10 2.88 -0.34", "N -2.68 0.12 1.61", "N -1.08 -2.58 1.58", "Al 2.06 1.04 2.23", "Al -1.07 1.03 -2.87", "N -2.67 -1.69 -0.95", "N 0.60 0.07 -3.30", "N -1.08 2.78 1.57", "Al 2.01 -2.73 -0.26", "Al 2.04 2.83 -0.37", "Al 0.39 -1.85 -3.05", "N 2.01 -2.59 1.60", "Al 3.74 0.26 -0.26", "N 2.03 2.79 1.54", "Al -2.65 -1.68 2.18", "N 0.48 3.71 -0.95", "N 3.42 -1.56 -1.00", "N 3.60 0.14 1.59", "Al 2.18 1.22 -3.07", "Al -2.67 -1.68 -2.84", "Al 0.47 3.70 2.15", "N -2.61 0.11 -3.43", "N -1.11 1.02 4.15", "N -4.21 1.02 -0.92"]}, "warnings_in_any_run_including_those_set_aside": {"cutoff_below_recommended": "The cutoff of 420 eV is below the recommended 500 eV.", "changed_spin": "The magnetic moment of an atom or the cell changed by 0.3 Bohr magnetons between two SCF runs.", "lost_moment": "An atom or the cell lost its initial magnetic moment.", "changed_orbitals": "An atom's p, d or f electrons moved to other orbitals or atoms between two SCF runs.", "neb_electronic_states": "The barrier may be based on energies from two different electronic states.", "neb_end_point": "The first end point is at least 0.041 eV higher than another geometry on the same side of the energy maximum, so the barrier from this end point is underestimated.", "barrier_in_doubt": "The barrier may be inaccurate."}, "run_times": ["a first look at one charge, with several r²SCAN relaxations side by side, in our DFT code (97 atoms): 370 s on 16 vCPUs (AMD EPYC).", "a stretch of the search, which is many r²SCAN relaxations and elastic bands, in our DFT code, 12 runs (97 to 301 atoms): 1,095 to 7,028 s each on 16 vCPUs (AMD EPYC).", "r²SCAN single point, in our DFT code, 6 runs (97 atoms): 13 to 33 s each on 16 vCPUs (AMD EPYC).", "r²SCAN single point, at the higher cutoff and on the finer mesh, in our DFT code, 7 runs (301 atoms): 82 to 133 s each on 16 vCPUs (AMD EPYC).", "relaxations in r²SCAN and then in HSE06, in our DFT code, 4 runs (97 atoms): 73 to 154 s each on 16 vCPUs (AMD EPYC).", "elastic bands in r²SCAN and then in HSE06, with their ends' relaxations, in our DFT code, 3 runs (97 atoms): 695 to 1,427 s each on 16 vCPUs (AMD EPYC).", "HSE06 single point, in our DFT code, 2 runs (97 atoms): 73 to 104 s each on 16 vCPUs (AMD EPYC)."]}